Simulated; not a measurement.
{"formula": "BaNdGaO4", "space_group": "P2_12_12_1", "property": "point defect", "of": {"defect": "interstitial H"}, "method": {"name": "r²SCAN supercell at one k-point, searched from several starting structures in PBEsol, relaxed in VASP, given its energies by single points in our DFT code, corrected for its size, and set against HSE06's band edges", "program": "VASP 6.6.1 for the supercells' structures, with our DFT code for their energies, our DFT code for the band edges and the permittivity, and pydefect 0.10.1 for the correction", "known_error": "Hydrogen's levels were 0.07 eV from measured ones on average in eight semiconductors, though in wide gaps it came out deep where a shallow state is also seen; formation energies were 0.5 eV off for Schottky and Frenkel pairs, nearly all in halides, and a like calculation of neutral oxygen vacancies was 0.8 eV off. All those tests but the oxygen vacancies' had VASP's energies for the supercells, and not our DFT code's. The cells weren't relaxed again in our DFT code, which would usually change the energies only slightly."}, "notes": ["Charges from +1 to −1 were calculated, in a supercell of 112 atoms whose images lie 12.2 Å apart. There, at one mean-value k-point, away from Γ, VASP relaxed eleven defect structures with PBEsol, and then, with r²SCAN, the best at each charge that the defect held. A relaxation stops, often at its first step in the second functional, once it is predicted to gain under 4 meV more in the first or 8 meV in the second, and that gain is counted. One that runs out of steps may have up to 50 meV left. The size correction (after Kumagai and Oba) uses a static permittivity of 17.2 to 19.2 by axis.", "Aligned by the mean electrostatic potential, HSE06's valence-band top lies 0.76 eV below r²SCAN's, and its conduction-band bottom 0.23 eV above r²SCAN's, whose gap is 4.49 eV with the supercell's settings. The 4f electrons of Nd are held in the core, so any band edge, level or trapping that they would bring is left out. Unless it is said below, a deep level stays put while those edges move, so its depth changes by that edge's shift.", "Only its likeliest places were calculated, so a lower one may have been missed. Only the nearest neighbours are listed, so longer bonds may be left out. HSE06 often makes so wide a gap too narrow, by a few tenths of an eV or, in the widest, by over 2 eV, so levels may lie further from one edge or both than is given, and one just inside the true gap may be missed. The edges' error also passes into the formation energies of charged states, and of those with a shallow or localised carrier.", "The remaining notes are on the crystal's structure and ground state.", "Nd is calculated as trivalent, with its 4f electrons held in the core, so their moment and levels are left out. Its PAW file is pslibrary's, regenerated with an added f projector that was set by agreement with VASP.", "The gap in r²SCAN is usually too narrow, but the 4f levels that are left out, above all Pr's and Tb's, can really lie inside a wide gap, and make the real one narrower still."], "caution": "Some of these results are doubtful; see the notes after them.", "structure": {"cell": {"a": 5.861, "b": 7.113, "c": 9.942}, "sites": [["Ba", "4a", 0.0058, 0.0797, 0.4211], ["Nd", "4a", 0.0136, 0.2476, 0.7996], ["Ga", "4a", 0.0134, 0.5347, 0.4172], ["O", "4a", 0.0009, 0.9017, 0.9227], ["O", "4a", 0.1648, 0.7504, 0.4707], ["O", "4a", 0.2436, 0.4469, 0.3036], ["O", "4a", 0.2445, 0.9859, 0.183]], "relaxed_in": "r²SCAN", "starting_structure": "a measured one from the Crystallography Open Database"}, "values": {"host_band_gap_eV": 5.47, "stable_charges": [1, -1], "transition_levels": [{"charges": "+1/-1", "above_valence_band_eV": 3.31, "below_conduction_band_eV": 2.16}], "formation_energy_with_fermi_level_at_valence_band_top_eV": {"+1": -1.73, "-1": 4.9}, "formation_energy_with_fermi_level_in_mid_gap_eV": 1.01, "growth_for_these_energies": {"favours_the_defect": "most", "chemical_potentials_from_elements_at_0_K_eV": {"H": -0.71}, "in_equilibrium_with": ["H₂ gas at 1000 K and 1 bar"]}}, "ground_state": {"method": "r²SCAN", "program": "our DFT code", "energy_above_hull_meV_per_atom": 0, "magnetic_order_without_4f_moments": "none"}, "notes_on_the_results": {"notes": ["The formation energies and levels are from single points in our DFT code with r²SCAN, at the same k-point, on the structures that VASP relaxed: the perfect cell's and the defect's at charges of +1, 0 and −1, and also as the trapped electron distorts it. The elements' energies are our DFT code's too, as the chemical potentials are. The structures, the spins and the orbitals that decide which states count are VASP's. So are r²SCAN's own gap and band edges above. Our DFT code holds the 4f electrons of Nd in the core too, with an f projector that was set by agreement with VASP.", "The level (+1/−1) takes more than one electron at once (negative U), and there the charge 0 lies 1.02 eV higher with its electron self-trapped (and its self-interaction taken out).", "At a charge of +1, it has 1 O at 0.97 Å. At a charge of −1, it has 1 Ga at 1.62 Å.", "These further numbers aren't settled. The distortion that traps the electron costs 1.81 eV, so that its light would peak at 2.53 eV.", "With the Fermi level at the valence-band top, the formation energy is 2.60 eV at a charge of 0. By these runs that charge is never stable.", "H₂ is taken as no richer than at 1000 K and 1 bar, and all else is at 0 K. Steam and hydrogen's other gaseous compounds are counted only as solids at 0 K, so in a crystal that hydrogen reduces easily the true formation energy is higher. With the Fermi level less than 1.73 eV above the valence-band top, or less than 0.58 eV below the conduction-band bottom, its energy is below zero, so it would form until it had pushed the Fermi level back."]}, "run_times": {"this_property": ["Our DFT code, r²SCAN single point (28 atoms, 24 k-points): 18 s on 4 vCPUs (AMD EPYC).", "Our DFT code, HSE06 single point with band energies (28 atoms, 18 k-points, bands at 2 k-points): 4.8 min on 16 vCPUs (Intel Xeon).", "Our DFT code, r²SCAN single point with band energies (28 atoms, 60 k-points, bands at 4 k-points): 39 s on 4 vCPUs (AMD EPYC).", "Our DFT code, r²SCAN DFPT Γ-point phonons, permittivity and Born charges with their ground state (28 atoms, 24 k-points, 96-point k-mesh for the field's response in a reduced basis): 17 min on 16 vCPUs (AMD EPYC).", "pydefect, finite-size charge corrections, 20 runs: 2 to 5 s each on 4 vCPUs, summing to 60 s.", "Our DFT code, r²SCAN single point, 5 runs (1 k-point): from 17 s (113 atoms, charged cell) to 30 s (113 atoms, spin-polarised) on 16 vCPUs (Intel Xeon), summing to 1.8 min.", "Our DFT code, r²SCAN single point with band energies (28 atoms, 60 k-points, bands at 14 k-points): 55 s on 16 vCPUs (Intel Xeon).", "Its runs, timed or not, include those on the perfect crystal, and any on an element, but not those behind its hull of competing phases."]}}